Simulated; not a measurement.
{"formula": "Fe2GaO4", "space_group": "C2/c", "property": "band gap and magnetic moments under pressure", "method": {"name": "r²SCAN+U (U = 2.5 eV on Fe), from cells of slightly less and more volume with the shape and atoms relaxed, at 0 K", "program": "dft", "known_error": "In our tests of r²SCAN on nine mostly stiff crystals without moments, the gap's dE/d ln V was on average 1.0 eV from the measured one and its dE/dP 7 meV per GPa, though a soft crystal's error per GPa can be many times that, and those tests say nothing of a magnet's slopes."}, "notes": ["The remaining notes are on the crystal's structure and ground state.", "In our tests on oxides, the gap in r²SCAN with a U missed measured ones by 0.5 eV on average, and was about as often too wide as too narrow.", "r²SCAN+U can choose the wrong magnetic order, or give one to a crystal that really has none.", "With a U, an order of the d orbitals can distort a crystal far more than it really does."], "values": {"gap_slope_with_pressure_meV_per_GPa": -7.6, "gap_slope_with_log_volume_eV": 1.49, "least_direct_gap_slope_with_log_volume_eV": 1.28, "log_moment_slope_with_log_volume": 0.05, "hydrostatic_bulk_modulus_GPa": 197}, "structure": {"cell": {"a": 8.363, "b": 8.454, "c": 5.87, "beta": 134.17}, "sites": [["Fe", "4a", 0, 0, 0], ["Fe", "4c", 0.25, 0.25, 0], ["Ga", "4e", 0, 0.3821, 0.25], ["O", "8f", 0.0007, 0.2532, 0.5115], ["O", "8f", 0.2478, 0.0099, 0.0019]], "relaxed_in": "r²SCAN+U (U = 2.5 eV on Fe)", "starting_structure": "a calculated one from the Open Quantum Materials Database"}, "ground_state": {"method": "r²SCAN+U", "program": "dft", "energy_above_hull_meV_per_atom": 15, "band_gap_eV": 0.69, "magnetic_order": "antiferromagnetic"}, "notes_on_the_results": {"notes": ["With 2% less and more volume (steps of 0.02 in ln V), and the shape and atoms relaxed, in the same magnetic order, the pressure changes by +4.11 and −3.76 GPa, which is a bulk modulus of 197 GPa. Each 1% of volume changes a by 0.31%, b by 0.34% and c by 0.33%, and the angles too.", "The r²SCAN+U gap changes by −29 meV when squeezed and by +30 meV when stretched, so dE/d ln V is 1.49 eV and dE/dP is −7.6 meV per GPa.", "The least direct gap changes by −25 meV when squeezed and by +26 meV when stretched, so its dE/d ln V is 1.28 eV and its dE/dP is −6.5 meV per GPa.", "The integral of the spin density's size, which is 1.24 μB per atom, changes by −0.10% when squeezed and by +0.10% when stretched, so d ln m/d ln V is 0.05.", "The remaining notes are on the crystal's structure and ground state.", "The crystal's structure is within 0.1 Å of space group Imma.", "The crystal's relaxation began in space group Fd-3m with 14 atoms in the primitive cell, and didn't keep that symmetry."]}, "run_times": {"this_property": ["r²SCAN+U relaxation in a fixed cell, 7 runs (28 atoms, 150 k-points, spin-polarised): from 39 s (1 step) to 2.1 min (5 steps) on 16 vCPUs (AMD EPYC), summing to 11 min.", "r²SCAN+U single point with band energies, 3 runs (28 atoms, 150 k-points, bands at 55 k-points, spin-polarised): 75 to 95 s each on 16 vCPUs (AMD EPYC), summing to 4.3 min.", "Together these used 4.0 vCPU-hours."]}}